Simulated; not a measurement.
{"formula": "AgIn3P2Te2", "space_group": "P-4m2", "property": "doping limits", "method": {"name": "r²SCAN+rVV10 supercells of the charged native defects, at one k-point, corrected for their size, and set against HSE06's band edges", "program": "VASP 6.6.1, with our DFT code for the band edges and the permittivity, and pydefect 0.10.1 for the correction", "known_error": "Where two crystals' limits differed by 0.75 eV or more, the one with the lower value had reached the higher measured carrier density in 26 of 26 p-type pairs, mostly against three oxides, and 36 of 47 n-type ones, and in wide gaps the limits can be too hopeful by 0.7 eV or more."}, "notes": ["The limits are from vacancies of Ag, In, P and Te; interstitial Ag, In, P and Te; the antisites P on Ag, P on In, Te on P, Te on Ag, Te on In, Ag on P, Ag on Te, In on Te, In on Ag, P on Te, Ag on In and In on P. Net charges are in brackets, with any spin. With its electrons paired, each is taken at its usual charges, or, if it has none, at growing charges of both signs, up to one that is too great for it, and beyond 4 only as far as its ions' full charges lead. Unpaired electrons are tried where one of those states has a level for them. A listed state needn't be the defect's stable one anywhere in the gap, and at a high charge may include carriers that the host traps beside it. The supercell has 48 atoms, and its images lie 9.6 Å apart. There, at one mean-value k-point, away from Γ, VASP relaxed 105 defect structures with PBEsol, and then, with r²SCAN+rVV10, each defect's best at each charge that it held. A relaxation stops, often at its first step in the second functional, once it is predicted to gain under 4 meV more in the first or 8 meV in the second, and that gain is counted. One that runs out of steps may have up to 50 meV left. The size correction (after Kumagai and Oba) uses a static permittivity of 11.1 to 11.6 by axis, from our DFT code's perturbation theory with r²SCAN. That functional gives this crystal a direct gap of only 0.35 eV, so the permittivity is a rough one, from a coarse k-mesh that avoids the points of high symmetry.", "A limit is the Fermi level at which the first of these native defects costs nothing, and says nothing of whether a dopant dissolves or is shallow.", "The remaining notes are on the crystal's structure and ground state.", "The ground state's two gaps alone don't show whether spin–orbit coupling has inverted the bands.", "r²SCAN+rVV10 puts Cu's and Ag's filled d levels too high, so such a compound's gap is typically 0.6 to 1.1 eV too narrow, and can close.", "With spin–orbit coupling a gap in r²SCAN+rVV10 is usually too narrow, unless the bands are inverted, so it needn't be nearer the real one than the gap without."], "caution": "Some of these results are doubtful; see the notes after them.", "values": {"host_band_gap_eV": 0.72, "p_type_limit_above_valence_band_eV": 0.01, "n_type_limit_below_conduction_band_eV": 0.14, "growth_for_these_limits": "the best for each doping"}, "structure": {"cell": {"a": 4.301, "c": 12.629}, "sites": [["Ag", "1a", 0, 0, 0], ["In", "1d", 0, 0, 0.5], ["In", "2f", 0.5, 0.5, 0.2755], ["P", "2g", 0, 0.5, 0.3877], ["Te", "2g", 0, 0.5, 0.8642]], "relaxed_in": "r²SCAN+rVV10", "starting_structure": "a calculated one, made by putting other elements into a structure from the Materials Project or the Crystallography Open Database and relaxing it with the learned potential PET-OMat"}, "ground_state": {"method": "r²SCAN+rVV10", "program": "our DFT code", "energy_above_hull_meV_per_atom": 25, "magnetic_order": "none"}, "notes_on_the_results": {"notes": ["Aligned by the mean electrostatic potential, HSE06's valence-band top lies 0.27 eV below r²SCAN+rVV10's, and its conduction-band bottom 0.14 eV above r²SCAN+rVV10's, whose gap is 0.32 eV with the supercell's settings. These values leave out spin–orbit coupling, which narrows the ground state's gap by 0.12 eV. The chemical potentials are bounded by the crystal's competing phases, calculated in our DFT code with r²SCAN+rVV10 at 0 K. Any lower form of its own formula is ignored. These energies put the crystal 25 meV per atom above its competing phases of other formulas, which is within the functional's error, so it is taken as level with them, which narrows the chemical potentials' range or fixes them.", "p-type limit: 0.01 eV, counted from the valence-band top into the gap. With the Fermi level there, In on Ag (2+) costs nothing. By HSE06's edges that is too near the edge to tell whether p-type doping is hindered. This is with chemical potentials, counted from the elements at 0 K, of 0.00 eV for Ag, −0.64 eV for In, −0.06 eV for P and −0.33 eV for Te, in equilibrium with elemental Ag, solid InP from the Materials Project, solid AgInTe₂ from the Materials Project and solid AgP₂ from the Materials Project.", "In that growth, with the Fermi level at the valence-band top, the formation energies, in the order in which the donors would pin it, are −0.02 eV for In on Ag (2+), 0.04 eV for Te on P (+), 0.38 eV for interstitial Ag (+), 1.52 eV for interstitial In (2+, spin 1/2), 2.33 eV for interstitial In (3+), 2.77 eV for Te on Ag (3+), 2.84 eV for interstitial P (3+), 2.03 eV for P on In (2+), 2.06 eV for interstitial P (2+, spin 1/2), 2.21 eV for P on Ag (2+), 1.33 eV for In on Te (+), 1.37 eV for Ag on Te (+), 2.85 eV for Ag on P (2+), 1.48 eV for interstitial In (+), 1.56 eV for Te on Ag (+), 1.67 eV for P on Ag (+, spin 1/2), 1.79 eV for P on In (+, spin 1/2), 2.07 eV for Te on In (+), 2.08 eV for interstitial P (+), 2.63 eV for Ag on P (+, spin 1/2) and 2.85 eV for the P vacancy (+). Where a defect costs more at a greater charge, by these energies it never takes that charge with the Fermi level in the gap. In on Ag (2+) has 4 Te at 2.78 Å, where Ag had 4 Te at 2.75 Å.", "n-type limit: 0.14 eV, counted from the conduction-band bottom into the gap. With the Fermi level there, the Ag vacancy (−) costs nothing. By HSE06's edges that is too near the edge to tell whether n-type doping is hindered. This is in the same growth.", "In that growth, with the Fermi level at the conduction-band bottom, the formation energies, in the order in which the acceptors would pin it, are −0.14 eV for the Ag vacancy (−), 0.48 eV for Ag on In (2−), 0.28 eV for P on Te (−), 1.88 eV for the In vacancy (3−), 1.53 eV for the In vacancy (2−, spin 1/2), 1.57 eV for the Te vacancy (2−), 2.56 eV for the Te vacancy (3−, spin 1/2), 2.78 eV for Ag on Te (3−), 3.17 eV for the P vacancy (3−), 2.14 eV for Ag on Te (2−, spin 1/2), 4.35 eV for the P vacancy (4−, spin 1/2), 5.17 eV for Ag on P (4−), 2.60 eV for the P vacancy (2−, spin 1/2), 2.69 eV for In on P (2−), 4.39 eV for Ag on P (3−, spin 1/2), 4.52 eV for interstitial P (3−), 3.05 eV for Ag on P (2−), 1.63 eV for Ag on Te (−), 1.70 eV for the Te vacancy (−, spin 1/2), 1.79 eV for In on Te (−), 1.82 eV for interstitial P (−), 3.81 eV for interstitial Te (2−), 3.89 eV for interstitial P (2−, spin 1/2), 2.67 eV for the P vacancy (−), 2.67 eV for Ag on P (−, spin 1/2), 2.93 eV for In on P (−, spin 1/2) and 3.58 eV for interstitial Te (−, spin 1/2). Where a defect costs more at a greater charge, by these energies it never takes that charge with the Fermi level in the gap. Around the Ag vacancy (−), its 4 nearest Te (at first 2.75 Å away) move about 0.2 Å inwards.", "The P vacancy (3+), the P vacancy (2+), the Te vacancy (2+), the Te vacancy (+), P on Ag (4+), P on Ag (3+), Te on Ag (2+), Te on In (3+), Te on In (2+), Ag on P (4+), Ag on P (3+), Ag on Te (3+), Ag on Te (2+), In on Te (3+) and In on Te (2+) are left out, since each doesn't hold that charge here, and takes electrons from the valence band or from distant atoms. In on Te (3−) and In on Te (2−) are left out, since each doesn't hold that charge here, and gives electrons to the conduction band or to distant atoms. Whether a defect holds a charge was tested only in PBEsol or r²SCAN, so a state that is left out might be held with the Fermi level between r²SCAN's band edge and HSE06's. The p-type limit lies beyond r²SCAN's own band edge, so such a state could pin the Fermi level sooner. A hole or an electron in a wide orbital that is made of a band's own states is taken to move with that band's edge from r²SCAN to HSE06. The formation energies above include that change, which is 0.54 eV for the P vacancy (+), 0.54 eV for interstitial In (3+), 0.54 eV for P on Ag (2+), 0.54 eV for P on In (2+), 0.27 eV for P on In (+, spin 1/2), 0.54 eV for Te on Ag (3+), 0.54 eV for Ag on P (2+), 0.27 eV for Ag on P (+, spin 1/2), 0.27 eV for the Te vacancy (−, spin 1/2), 0.28 eV for Ag on P (3−, spin 1/2) and 0.27 eV for In on P (−, spin 1/2)."]}, "run_times": {"this_property": ["Our DFT code, r²SCAN single point, 2 runs (8 atoms): 6 s (36 k-points) and 9 s (144 k-points) on 4 vCPUs (AMD EPYC 9R45).", "Our DFT code, r²SCAN single point with band energies, 4 runs (8 atoms): from 10 s (100 k-points, bands at 3 k-points) to 29 s (100 k-points, bands at 78 k-points) on 4 vCPUs (Intel Xeon), summing to 65 s.", "Our DFT code, HSE06 single point with band energies (8 atoms, 147 k-points, bands at 4 k-points): 2.3 min on 16 vCPUs (AMD EPYC).", "Our DFT code, HSE06 single point (8 atoms, 147 k-points): 84 s on 16 vCPUs (Intel Xeon).", "Our DFT code, r²SCAN DFPT permittivity and Born charges with their ground state (8 atoms, 36 k-points): 3.2 min on 4 vCPUs (Intel Xeon 6975P-C).", "Our DFT code, r²SCAN DFPT Γ-point phonons with their ground state (8 atoms, 36 k-points): 26 min on 4 vCPUs (Intel Xeon Platinum 8375C).", "pydefect, finite-size charge corrections, 154 runs: 2 to 4 s each on 4 vCPUs, summing to 5.4 min.", "Its runs, timed or not, include those on the perfect crystal, and any on an element, but not those behind its hull of competing phases."]}}